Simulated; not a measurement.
{"material": "amorphous SiO₂/largely crystalline HfO₂ with an oxide layer of 50% Ce and 50% Ti", "family": "dipole layers between amorphous silica and largely crystalline hafnia", "design": {"dopant": "Ti", "codopant": "Ce", "share": 50}, "added_cations_1e14_per_cm2": {"Ce": 3.63, "Ti": 3.63}, "method": "Learned potentials made this structure. NEP89 quenched the two films, and PET-MAD relaxed them, and then, with every mass set to 25 u, melted the middle of the stack at 5000 K, held it at 3200 K for 4.5 ps, cooled it to 1400 K in 9 ps and then to 100 K, and relaxed it. r²SCAN at 500 eV (PAW, Γ point, dipole correction) then relaxed it for up to 12 steps, towards 0.12 eV/Å. Atoms tagged 0 stayed where the potentials put them, and those tagged 2 moved as one body. The undoped stacks' and crystalline oxides' values were calculated beforehand in the DFT code, with the same PAW files. A threshold shift is the vacuum step of a blank, which is the same stack with a layer of HfO₂, less this stack's.", "check_against_measurements": "This method missed its check: for six elements, differences between mean shifts were 0.32 V off, where 0.25 was allowed and predicting no change gives 0.44. That supports a large change's direction, and not its size. The other quantities are unchecked. No measured shift was compared for Ce. Measured with Ti alone, in other stacks: about +0.25 V for 1 nm of its oxide (Maeng et al., Applied Physics Letters 96, 082905, 2010).", "limits": "There is no silicon channel, gate metal or fixed charge, and the layer was put at the interface by hand. The potentials have no explicit long-range electrostatics. PET-MAD's energies favour large dipoles more than r²SCAN's do, so it probably exaggerates differences between layers. The slab's free faces can set its gap. The melt's height is fixed by an assumed volume for each oxide, which the added thickness mostly repeats.", "note": "This is one small glass. Its step scatters from glass to glass by 0.6 to 1.2 V, depending on the layer, so only the mean of many is a prediction. A state's shares are as the DFT code divides it among the atoms, and another division would give other shares.", "zero_of_the_shifts": "The blank only adds HfO₂ to HfO₂, which should shift nothing, yet its vacuum step lies 0.26 ± 0.05 V from that of the stack with no layer, for an unknown cause. So the zero of these shifts is unsure by about that much, and those from the blank were mostly more negative than the measured ones.", "threshold_shift_of_all_cells_V": {"mean": -0.348, "standard_error": 0.055, "cells": 124, "mean_from_the_stack_with_no_layer": -0.085}, "r2SCAN": {"vacuum_step_hafnia_less_silica_eV": -0.849, "slab_gap_eV": 1.016, "highest_filled_state_shares": {"O": 0.95, "Si": 0.0, "Hf": 0.05, "Ce": 0.0, "Ti": 0.0}, "lowest_empty_state_shares": {"O": 0.03, "Si": 0.0, "Hf": 0.0, "Ce": 0.97, "Ti": 0.0}, "threshold_shift_V": -0.652, "largest_force_left_eV_per_angstrom": 0.099, "dopants": {"Ce": {"effective_coordination_number": 4.96, "oxygen_bond_angstrom": 2.224, "share_of_its_oxygens_on_Si": 0.35, "share_of_its_oxygens_on_Hf": 0.6}, "Ti": {"effective_coordination_number": 4.02, "oxygen_bond_angstrom": 1.834, "share_of_its_oxygens_on_Si": 0.65, "share_of_its_oxygens_on_Hf": 0.29}}, "Si_O_Si_bridges": 37, "oxygens_on_one_Si": 22, "O_O_bonds": 0}, "structure_from_the_learned_potentials": {"cell_angstrom": [10.5, 10.5, 29.0], "elements": "O Si O O O O Si O O O Si O O O Si O O Si O Si O Si O O O Si O Si Si O Si Si O O O O Si O O O O O Si O O O O O Si Si Si Si O O O O O O O O Si O O Si Si Si O O Si O Si O O Hf O Hf Hf Hf Hf O Hf O Hf Hf O O Hf O Hf O Hf O Hf O O Hf O O O Hf O Hf O O O O O O O O O O Hf O O O O O O O O O O O Hf Hf Hf O Hf O O Hf O O O O Hf O Hf O Hf O O O O O Ce O O O Ti O O Ti Ti Ti Ce O O Ce O O O O O O Ce O", "tags": "010100001001101001000101011101000010001111011110110101011011111010010011112211221221121212112222111112212221122121222111122212211112121112222121111111111111111111111111", "positions_angstrom": [[2.121, 7.28, 5.061], [6.605, 9.426, 9.541], [10.264, 1.556, 7.796], [2.766, 1.507, 15.026], [2.691, 8.242, 7.551], [8.355, 8.876, 6.616], [4.831, 10.38, 5.945], [0.05, 10.174, 5.836], [5.732, 2.01, 11.588], [6.27, 8.581, 8.184], [0.687, 0.964, 6.573], [1.766, 9.974, 13.631], [1.178, 2.355, 9.916], [10.127, 7.461, 5.432], [4.712, 9.086, 12.103], [0.096, 8.623, 7.848], [5.405, 4.219, 6.211], [5.624, 4.635, 9.75], [1.073, 3.748, 7.401], [0.381, 2.865, 8.556], [3.674, 9.359, 5.367], [10.486, 3.274, 13.67], [3.021, 3.514, 5.538], [3.791, 7.337, 15.902], [0.8, 4.905, 5.078], [5.95, 2.881, 15.877], [7.199, 6.265, 13.593], [1.434, 0.731, 14.58], [0.868, 6.426, 5.645], [6.926, 5.152, 10.57], [1.425, 3.586, 5.826], [3.498, 0.993, 8.168], [4.831, 1.484, 5.471], [4.603, 10.494, 7.538], [6.528, 0.557, 9.433], [6.742, 6.724, 6.454], [9.913, 8.779, 6.386], [4.023, 2.496, 7.77], [3.95, 1.088, 9.746], [1.41, 7.357, 13.054], [8.42, 9.382, 12.61], [9.115, 7.783, 14.875], [6.857, 8.356, 6.698], [4.359, 4.76, 10.733], [5.546, 9.041, 10.705], [9.619, 3.407, 9.485], [3.174, 8.646, 11.756], [1.055, 6.288, 7.264], [3.35, 4.611, 11.979], [9.954, 10.495, 16.953], [1.317, 7.613, 8.154], [7.071, 0.27, 16.075], [0.813, 2.128, 5.423], [4.437, 0.063, 12.748], [2.126, 0.716, 7.315], [5.272, 7.898, 18.532], [10.037, 3.39, 12.059], [6.137, 9.443, 5.702], [5.9, 3.092, 9.324], [1.388, 7.174, 9.677], [1.754, 8.868, 12.494], [9.66, 6.253, 11.465], [1.894, 5.105, 11.43], [5.452, 5.758, 6.825], [5.51, 1.676, 10.008], [3.242, 7.932, 6.033], [4.287, 6.706, 6.218], [5.495, 8.163, 13.156], [4.372, 2.923, 6.227], [5.309, 5.519, 8.431], [10.217, 2.474, 10.734], [9.556, 1.048, 10.995], [3.479, 9.648, 17.757], [7.371, 8.458, 14.072], [2.554, 3.368, 21.918], [4.305, 4.782, 22.403], [9.619, 7.356, 16.666], [8.442, 5.594, 18.877], [4.304, 10.029, 22.417], [6.059, 5.894, 22.123], [5.819, 6.783, 20.029], [9.553, 3.364, 21.922], [0.804, 4.78, 22.403], [1.527, 5.878, 18.769], [4.544, 5.14, 20.357], [2.554, 0.642, 22.121], [9.298, 8.557, 19.737], [4.303, 8.656, 23.889], [2.555, 9.168, 19.565], [7.801, 3.407, 23.876], [2.692, 2.879, 16.582], [4.804, 2.441, 16.951], [9.555, 2.114, 23.505], [2.554, 8.616, 21.933], [4.301, 3.41, 23.874], [0.806, 10.028, 22.417], [3.416, 4.566, 15.682], [1.041, 6.554, 16.811], [1.095, 4.616, 20.294], [9.309, 3.346, 16.551], [5.891, 10.327, 17.123], [7.806, 4.78, 22.407], [0.804, 6.214, 23.934], [8.209, 10.152, 20.197], [4.305, 0.971, 23.934], [6.052, 3.37, 21.919], [6.052, 8.617, 21.934], [7.781, 4.256, 20.399], [9.283, 3.714, 18.545], [0.805, 0.97, 23.935], [0.807, 3.408, 23.874], [0.711, 9.534, 20.248], [2.555, 7.361, 23.513], [6.396, 5.369, 18.668], [7.81, 6.214, 23.937], [9.554, 0.637, 22.126], [6.057, 0.642, 22.123], [8.163, 9.115, 9.907], [0.597, 0.143, 15.83], [8.259, 7.648, 18.062], [10.237, 6.655, 19.23], [9.556, 5.892, 22.119], [9.553, 8.614, 21.932], [4.305, 6.215, 23.933], [5.914, 3.618, 19.797], [7.803, 10.028, 22.419], [6.055, 2.118, 23.504], [9.63, 1.416, 17.632], [2.238, 2.922, 19.837], [0.588, 1.835, 20.076], [2.483, 4.173, 18.223], [2.556, 2.118, 23.503], [1.0, 4.495, 13.905], [2.553, 5.894, 22.118], [0.544, 9.015, 11.409], [0.708, 3.234, 16.261], [4.668, 0.921, 18.585], [7.805, 0.969, 23.939], [9.556, 7.36, 23.513], [0.805, 8.655, 23.889], [6.056, 7.363, 23.514], [2.726, 7.261, 19.379], [7.8, 8.654, 23.89], [10.326, 9.173, 17.825], [4.241, 2.437, 19.965], [6.675, 10.284, 14.616], [8.142, 5.024, 12.233], [7.769, 7.023, 20.354], [4.181, 10.154, 20.218], [2.697, 1.588, 18.207], [0.892, 6.587, 11.319], [8.507, 10.074, 16.328], [5.467, 2.597, 14.36], [9.309, 9.737, 11.173], [4.57, 1.837, 12.977], [4.84, 8.538, 16.953], [9.078, 1.938, 19.885], [3.302, 3.042, 12.433], [6.281, 7.797, 15.804], [2.072, 6.016, 14.912], [9.007, 5.407, 16.816], [6.432, 4.395, 15.979], [6.57, 1.896, 19.049], [9.086, 3.568, 14.433], [0.482, 1.742, 13.739], [7.299, 1.931, 16.169], [5.372, 5.999, 14.908], [3.811, 5.562, 13.231]]}, "structure_after_r2SCAN": {"cell_angstrom": [10.5, 10.5, 29.0], "elements": "O Si O O O O Si O O O Si O O O Si O O Si O Si O Si O O O Si O Si Si O Si Si O O O O Si O O O O O Si O O O O O Si Si Si Si O O O O O O O O Si O O Si Si Si O O Si O Si O O Hf O Hf Hf Hf Hf O Hf O Hf Hf O O Hf O Hf O Hf O Hf O O Hf O O O Hf O Hf O O O O O O O O O O Hf O O O O O O O O O O O Hf Hf Hf O Hf O O Hf O O O O Hf O Hf O Hf O O O O O Ce O O O Ti O O Ti Ti Ti Ce O O Ce O O O O O O Ce O", "tags": "010100001001101001000101011101000010001111011110110101011011111010010011112211221221121212112222111112212221122121222111122212211112121112222121111111111111111111111111", "positions_angstrom": [[2.121, 7.28, 5.061], [6.586, 9.404, 9.558], [10.264, 1.556, 7.796], [2.7, 1.422, 15.097], [2.691, 8.242, 7.551], [8.355, 8.876, 6.616], [4.831, 10.38, 5.945], [0.05, 10.174, 5.836], [5.715, 1.971, 11.611], [6.27, 8.581, 8.184], [0.687, 0.964, 6.573], [1.743, 9.895, 13.679], [1.173, 2.351, 9.923], [10.127, 7.461, 5.432], [4.694, 9.034, 12.11], [0.096, 8.623, 7.848], [5.405, 4.219, 6.211], [5.595, 4.621, 9.752], [1.073, 3.748, 7.401], [0.381, 2.865, 8.556], [3.674, 9.359, 5.367], [10.439, 3.195, 13.681], [3.021, 3.514, 5.538], [3.745, 7.27, 15.906], [0.8, 4.905, 5.078], [5.897, 2.821, 15.908], [7.187, 6.2, 13.596], [1.376, 0.661, 14.614], [0.868, 6.426, 5.645], [6.885, 5.138, 10.604], [1.425, 3.586, 5.826], [3.498, 0.993, 8.168], [4.831, 1.484, 5.471], [4.603, 10.494, 7.538], [6.515, 0.535, 9.46], [6.742, 6.724, 6.454], [9.913, 8.779, 6.386], [4.023, 2.496, 7.77], [3.935, 1.081, 9.749], [1.378, 7.289, 13.068], [8.43, 9.354, 12.649], [9.071, 7.706, 14.923], [6.857, 8.356, 6.698], [4.327, 4.721, 10.737], [5.506, 9.007, 10.699], [9.607, 3.389, 9.487], [3.156, 8.564, 11.798], [1.055, 6.288, 7.264], [3.325, 4.564, 11.995], [9.884, 10.409, 16.988], [1.317, 7.613, 8.154], [7.002, 0.203, 16.115], [0.813, 2.128, 5.423], [4.402, 0.003, 12.759], [2.126, 0.716, 7.315], [5.239, 7.782, 18.531], [9.99, 3.34, 12.067], [6.137, 9.443, 5.702], [5.892, 3.077, 9.349], [1.39, 7.174, 9.679], [1.734, 8.804, 12.531], [9.651, 6.201, 11.461], [1.872, 5.065, 11.432], [5.452, 5.758, 6.825], [5.493, 1.657, 10.026], [3.242, 7.932, 6.033], [4.287, 6.706, 6.218], [5.516, 8.113, 13.141], [4.372, 2.923, 6.227], [5.309, 5.519, 8.431], [10.207, 2.446, 10.727], [9.554, 1.012, 10.981], [3.418, 9.538, 17.827], [7.352, 8.429, 14.1], [2.485, 3.247, 21.965], [4.236, 4.662, 22.451], [9.561, 7.269, 16.725], [8.378, 5.487, 18.923], [4.235, 9.909, 22.464], [5.99, 5.774, 22.171], [5.744, 6.684, 20.073], [9.484, 3.244, 21.969], [0.735, 4.659, 22.451], [1.471, 5.786, 18.824], [4.48, 5.034, 20.4], [2.485, 0.522, 22.168], [9.228, 8.448, 19.793], [4.234, 8.535, 23.936], [2.489, 9.048, 19.655], [7.731, 3.286, 23.924], [2.659, 2.81, 16.636], [4.76, 2.39, 16.99], [9.486, 1.993, 23.553], [2.485, 8.495, 21.981], [4.232, 3.29, 23.922], [0.736, 9.907, 22.464], [3.378, 4.513, 15.708], [0.996, 6.46, 16.838], [1.037, 4.522, 20.335], [9.277, 3.269, 16.589], [5.805, 10.254, 17.136], [7.737, 4.659, 22.454], [0.735, 6.093, 23.982], [8.166, 10.062, 20.225], [4.236, 0.85, 23.981], [5.982, 3.249, 21.967], [5.983, 8.497, 21.981], [7.724, 4.128, 20.437], [9.238, 3.618, 18.582], [0.736, 0.849, 23.983], [0.738, 3.288, 23.922], [0.638, 9.402, 20.293], [2.486, 7.24, 23.56], [6.342, 5.268, 18.718], [7.741, 6.093, 23.985], [9.485, 0.516, 22.173], [5.988, 0.522, 22.171], [8.135, 9.07, 9.952], [0.478, 0.066, 15.817], [8.193, 7.539, 18.099], [10.18, 6.564, 19.253], [9.487, 5.772, 22.167], [9.484, 8.493, 21.98], [4.235, 6.094, 23.98], [5.854, 3.518, 19.847], [7.734, 9.907, 22.466], [5.986, 1.997, 23.552], [9.583, 1.331, 17.675], [2.176, 2.833, 19.886], [0.55, 1.724, 20.13], [2.412, 4.09, 18.256], [2.486, 1.998, 23.55], [0.94, 4.428, 13.897], [2.484, 5.774, 22.166], [0.536, 8.966, 11.434], [0.672, 3.17, 16.282], [4.603, 0.824, 18.65], [7.736, 0.848, 23.986], [9.487, 7.24, 23.56], [0.736, 8.535, 23.936], [5.987, 7.242, 23.562], [2.697, 7.15, 19.417], [7.731, 8.534, 23.938], [10.272, 9.088, 17.852], [4.177, 2.343, 20.0], [6.647, 10.245, 14.634], [8.128, 4.997, 12.25], [7.702, 6.911, 20.398], [4.124, 10.055, 20.267], [2.644, 1.503, 18.235], [0.887, 6.555, 11.312], [8.422, 9.991, 16.394], [5.407, 2.542, 14.39], [9.3, 9.701, 11.196], [4.54, 1.782, 12.984], [4.754, 8.479, 16.998], [9.018, 1.845, 19.939], [3.272, 2.994, 12.445], [6.228, 7.741, 15.799], [2.004, 5.931, 14.956], [8.976, 5.311, 16.854], [6.395, 4.335, 15.99], [6.514, 1.797, 19.093], [9.044, 3.468, 14.455], [0.469, 1.675, 13.725], [7.234, 1.859, 16.2], [5.331, 5.953, 14.96], [3.787, 5.504, 13.252]]}, "run_times": ["melt and quench of 2 cells with the learned potential PET-MAD, 64 runs (168 atoms): 2,435 to 5,540 s each on 4 vCPUs (AMD EPYC, Intel Xeon).", "r²SCAN relaxation, 128 runs (168 atoms): 388 to 6,854 s each on 16 vCPUs (AMD EPYC, Intel Xeon).", "HSE06 single point, 3 runs (168 atoms): 588 to 840 s each on 16 vCPUs (AMD EPYC)."]}